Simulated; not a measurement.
{"formula": "PdAu3In2", "space_group": "C2/m", "property": "optical response and colour of a metal", "method": {"name": "r²SCAN", "program": "dft", "known_error": "In our tests on 21 metals, its reflectance near 633 nm missed the measured one by 4 percentage points in the median, but by 19 to 28 in copper, TiN and AuAl₂, and in an earlier test by 38 in VN."}, "notes": ["The spectrum is that of independent particles, without local fields or spin–orbit coupling. The free electrons' damping isn't calculated, but taken as 0.1 eV. The transitions between bands are smeared by 0.1 eV, and their lifetimes, which would smooth peaks and dips, are left out.", "A reflectance is a flat surface's at normal incidence, and the colour is that of its mirror reflection in daylight. They and ε are means over polarisations. The film is free-standing and has that mean ε, and the sunlight is AM1.5G. The sphere is far smaller than the wavelength, and a value for a range is a mean over photon energy.", "r²SCAN puts the filled d bands of Au too high, so any transitions from them begin too low, in a true metal by some tenths of an eV.", "The lowest plasmon is taken as the first energy at which ε₁ rises through zero with an ε₂ under 2, or under 5 if that zero is sharp. The strongest peak of energy loss can lie far higher. Over 8 eV ε₁ often grazes zero, so the plasmon can be many eV wide, and another zero could have counted. Its energy hasn't been tested against measurement."], "structure": {"cell": {"a": 13.43, "b": 3.632, "c": 10.074, "beta": 112.97}, "sites": [["Pd", "4i", 0.1161, 0, 0.0597], ["Au", "4i", 0.069, 0, 0.4013], ["Au", "4i", 0.281, 0, 0.6344], ["Au", "4i", 0.39, 0, 0.3615], ["In", "4i", 0.2146, 0, 0.8642], ["In", "4i", 0.4991, 0, 0.1594]], "relaxed_in": "r²SCAN", "starting_structure": "a calculated one from the Alexandria database"}, "values": {"unscreened_plasma_energy_of_free_electrons_eV": 5.81, "least_unscreened_plasma_energy_over_polarisations_eV": 4.91, "polarisation_of_plasmon_and_onset": "in the direction in which the crystal conducts best", "lowest_plasmon_eV": 10.42, "interband_onset_eV": null, "reflectance_percent": {"450 nm": 59, "550 nm": 69, "633 nm": 74, "650 nm": 75}, "permittivity_at_633_nm": {"ε1": -16, "ε2": 14}, "interband_ε2": {"0.5 eV": 117, "0.75 eV": 63, "1 eV": 43, "1.25 eV": 31, "1.5 eV": 23, "2 eV": 14, "3 eV": 8.9, "5 eV": 5.4}, "plasmonic_quality_−ε1/ε2_at_633_nm": 1.1, "colour_CIELAB": {"L*": 87, "a*": 1, "b*": 8, "C*": 8}, "sunlight_absorbed_by_an_opaque_piece_percent": 25, "daylight_through_a_10_nm_film_percent": 29, "width_of_hyperbolic_range_eV": 0.0, "absorption_of_a_small_sphere_in_water_um2_per_um3": {"400 to 700 nm": 20, "700 to 1350 nm": 2.7}, "mean_interband_ε2_from_800_to_2500_nm": 50}, "ground_state": {"method": "r²SCAN", "program": "dft", "energy_above_hull_meV_per_atom": 76, "magnetic_order": "none"}, "notes_on_the_results": {"notes": ["The free electrons' plasma energy is 5.81 eV (6.3 along a, 6.1 along b and 4.9 perpendicular to the ab plane). The plasmon is given for light polarised in the direction in which the crystal conducts best. With the transitions between bands, the lowest plasmon lies at 10.42 eV, where that polarisation's ε₁ rises through zero and ε₂, with the free electrons' part, is 1.8.", "For light polarised in the direction in which the crystal conducts best, the ε₂ of the transitions between bands is already over 1 at 0.3 eV, the lowest energy that is looked at, so no onset is given. A clear window, in which it stays under 1 just above the plasmon, is looked for only where the plasmon lies under 5 eV.", "At 633 nm, depending on the polarisation, the reflectance runs from 72 to 77%, a contrast of 5 points.", "The absorption of a small sphere of it in water has no strong, clear peak between 0.5 and 5 eV, but rises to 82 μm² per μm³ by 5 eV. The sphere's plasmon needs ε₁ near −3.5 and a small ε₂."]}, "run_times": {"this_property": ["r²SCAN single point with independent-particle optics (12 atoms, 288 k-points, 179 bands, k·p interpolation between the k-points): 56 s on 16 vCPUs (AMD EPYC)."]}}